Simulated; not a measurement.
{"formula": "CaLaTeSe", "space_group": "R3m", "property": "electric field gradients and quadrupole couplings", "method": {"name": "r²SCAN+rVV10", "program": "dft", "known_error": "In our tests on 74 crystals, 83 quadrupole couplings of various elements lay typically 10% from the measured ones, and within 25% four times in five, though small ones can be far off."}, "notes": ["The gradients are for atoms at rest. Vzz is the tensor's principal value of largest size. A coupling is the size of eQVzz/h, for the isotope's tabulated quadrupole moment Q (Stone, IAEA, INDC(NDS)-0833, 2021).", "Spin–orbit coupling is left out, which can move the gradients at and beside Te. In our tests it moved some heavy elements' by next to nothing, and Bi's in Bi₂Se₃ by over half."], "caution": "Some of these results are doubtful; see the notes after them.", "structure": {"cell": {"a": 4.341, "c": 21.821}, "sites": [["Ca", "3a", 0, 0, 0], ["La", "3a", 0, 0, 0.4873], ["Te", "3a", 0, 0, 0.2469], ["Se", "3a", 0, 0, 0.7392]], "relaxed_in": "r²SCAN+rVV10", "starting_structure": "a calculated one from the Alexandria database"}, "values": {"sites": {"Ca": {"Vzz_1e21_V_per_m2": 0.12, "asymmetry": 0.0, "isotope": "43Ca", "quadrupole_coupling_size_MHz": 0.116, "highest_NQR_line_MHz": 0.025}, "La": {"Vzz_1e21_V_per_m2": -0.83, "asymmetry": 0.0, "Vzz_axis": "along c", "isotope": "139La", "quadrupole_coupling_size_MHz": 4.15, "highest_NQR_line_MHz": 0.889}, "Te": {"Vzz_1e21_V_per_m2": 3.25, "asymmetry": 0.0}, "Se": {"Vzz_1e21_V_per_m2": -1.32, "asymmetry": 0.0}}}, "ground_state": {"method": "r²SCAN+rVV10", "program": "dft", "energy_above_hull_meV_per_atom": 66, "magnetic_order": "none"}, "notes_on_the_results": {"notes": ["At Ca, Te and Se, a coarser mesh of k-points may change the gradient by up to a quarter, or by 0.04 × 10²¹ V/m² where it is small."]}, "run_times": {"this_property": ["r²SCAN+rVV10 single point with electric field gradients, 2 runs (4 atoms): 18 s (4,000 k-points) and 29 s (8,788 k-points) on 16 vCPUs (AMD EPYC)."]}}